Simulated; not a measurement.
{"formula": "SrPa2F11", "space_group": "Ibam", "property": "magnetic ground state among collinear orders", "method": {"name": "r²SCAN", "program": "dft", "known_error": "On compounds of Ce, Yb and the actinides in our tests, it told rightly whether a magnet has a net moment or is an antiferromagnet in 29 of 41, and gave moments to 30 of 43 that have no magnetic order. Its competing phases and elements may have used any of our builds. Put on one zero, their energies agreed within 0.13 meV per atom in nine of ten, but about one magnetic run in fifty ended in another state."}, "notes": ["The moments are spins alone, and a site's is that within a sphere whose radius is about 0.4 of its atom's shortest bond.", "The values with spin–orbit coupling rest on a further run, with no atom moved and the spins started along c. All the others leave it out.", "The polarisation is averaged over about 0.1 eV.", "Few compounds of Pa have been made, so a missing competing phase is likelier than usual.", "A partly filled 5f shell has several states in r²SCAN, and a calculation can end in one that is up to 0.1 eV per atom above the lowest, with another gap and another ranking of the magnetic orders.", "The moments on protactinium are the spins alone, without the orbital moment, which opposes the spin and is usually as large or larger. The real moments on protactinium, and their order, may be quite different, or they may vanish.", "r²SCAN can give a metal moments that are too large, or that the real one lacks, and can choose the wrong order."], "caution": "Some of these results are doubtful; see the notes after them.", "structure": {"cell": {"a": 8.529, "b": 10.61, "c": 11.46}, "sites": [["Sr", "4a", 0, 0, 0.25], ["Pa", "8j", 0.1467, 0.3185, 0], ["F", "4d", 0.5, 0, 0], ["F", "8j", 0.1295, 0.7142, 0], ["F", "16k", 0.0955, 0.186, 0.136], ["F", "16k", 0.2314, 0.0752, 0.3693]], "relaxed_in": "r²SCAN", "starting_structure": "a calculated one from the Alexandria database"}, "values": {"magnetic_order": "ferromagnetic", "kind_of_order_is_decided_in_this_method": false, "net_moment_μB_per_formula_unit": 1.0, "magnetisation_T": 0.045, "site_moments_μB": {"Pa": 0.4}, "spin_polarisation_at_fermi_level_percent": 100, "whole_band_gap_of_the_insulating_spin_eV": 5.91, "with_spin_orbit": {"sizes_of_spin_moments_μB": {"Pa": 0.34}, "net_spin_moment_μB_per_formula_unit": 0.85}, "without_it_on_the_same_k_points": {"sizes_of_spin_moments_μB": {"Pa": 0.4}, "net_spin_moment_μB_per_formula_unit": 1.0}, "list_of_orders": [{"order": "parallel spins", "energy_meV_per_magnetic_atom": 0}, {"order": "spins opposed in none of the Pa–Pa pairs at 4.51 Å, none at 4.59 Å and all at 6.17 Å", "energy_meV_per_magnetic_atom": 0.0}, {"order": "spins opposed in all of the Pa–Pa pairs at 4.51 Å, none at 4.59 Å and none at 6.17 Å", "energy_meV_per_magnetic_atom": 1.4}, {"order": "spins opposed in all of the Pa–Pa pairs at 4.51 Å, none at 4.59 Å and all at 6.17 Å", "energy_meV_per_magnetic_atom": 1.4}, {"order": "spins opposed in all of the Pa–Pa pairs at 4.51 Å, all at 4.59 Å and all at 6.17 Å", "energy_meV_per_magnetic_atom": 19.4}]}, "ground_state": {"method": "r²SCAN", "program": "dft", "energy_above_hull_meV_per_atom": 18}, "notes_on_the_results": {"notes": ["By their coarse meshes of k-points, the list's energies can be several meV off.", "The magnetic order is undecided, since the lowest states are too close to rank with confidence. One of them has opposed spins and no net moment, and the values are for another. The pairs that F bridges at over 140° are Pa–F–Pa at 4.51 Å (158°) and 4.59 Å (180°).", "This is the lowest state found from 11 collinear starts. The list's distances and energies, per Pa, are from rougher runs with fewer k-points, on the structure relaxed from parallel spins. With the full k-points, and relaxed only where that promised a gain, the best other state lies within 0.1 meV per Pa of it. The list leaves out further states, from +9.3 up.", "The ground state's Fermi level lies less than 0.1 eV above a gap of about 4.9 eV, with 2 electrons between them for every 28 atoms, and less than 0.1 eV below a gap of about 0.7 eV, with 2 holes between them for every 28 atoms. It is a half-metal, with its gap in the minority spin. r²SCAN puts the filled 5f levels of protactinium too high and the empty ones too low, which can close a gap, and then makes its magnetic order and spin polarisation unreliable. Such salts are usually insulators, so the real crystal may well have a gap."]}}